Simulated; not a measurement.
{"formula": "Li2ZnGe", "space_group": "F-43m", "property": "relaxed structure and ground state", "method": {"name": "revPBE", "program": "dft", "in_general": "The crystal is relaxed with density functional theory in a plane-wave PAW code, using revPBE, a GGA functional, with spin. DFT starts from a learned potential's guess (PET-MAD or PET-OMat) where that lies near the starting structure, and from the starting structure too where the guess goes far. A few collinear magnetic orders are tried wherever a moment survives, and the relaxation keeps the starting symmetry unless such an order lowers it. All this is at 0 K, for perfectly ordered crystals, without zero-point energy, spin–orbit coupling, a Hubbard U or long-range dispersion forces."}, "values": {"volume_Å3_per_atom": 15.15, "density_g_per_cm3": 4.16, "formation_energy_eV_per_atom": -0.31, "band_gap_eV": 0.0, "magnetic_order": "none"}, "structure": {"cell": {"a": 6.236}, "sites": [["Li", "4a", 0, 0, 0], ["Li", "4c", 0.25, 0.25, 0.25], ["Zn", "4b", 0.5, 0.5, 0.5], ["Ge", "4d", 0.75, 0.75, 0.75]], "relaxed_in": "revPBE", "starting_structure": "a measured one from the Crystallography Open Database", "before_relaxation": {"space_group": "F-43m", "cell": {"a": 6.114}, "sites": [["Li", "4a", 0, 0, 0], ["Li", "4c", 0.25, 0.25, 0.25], ["Zn", "4b", 0.5, 0.5, 0.5], ["Ge", "4d", 0.75, 0.75, 0.75]]}}, "measured": ["Measured at an unlisted temperature: a = 6.114 Å (Solid State Sciences 8, 208, 2006; COD 1528672). The relaxed volume is 6.1% larger."], "notes_on_the_results": {"notes": ["Relaxed Li₂ZnGe: space group F-43m, 4 atoms in the primitive cell, 15.15 Å³ per atom, 4.16 g/cm³", "Neighbours: Li1 has 4 Li at 2.70 Å, 4 Ge at 2.70 Å and 6 Zn at 3.12 Å. Li2 has 4 Li at 2.70 Å, 4 Zn at 2.70 Å and 6 Ge at 3.12 Å. Zn has 10 Li (4 at 2.70 and 6 at 3.12 Å) and 4 Ge at 2.70 Å. Ge has 10 Li (4 at 2.70 and 6 at 3.12 Å) and 4 Zn at 2.70 Å.", "Formation energy: −0.310 eV per atom, from bcc Li (space group Im-3m), hcp Zn (space group P6_3/mmc) and Ge (space group Fd-3m).", "Magnetism: no moments survive from a start with parallel spins.", "Band gap (revPBE): none, as the valence and conduction bands overlap, by at least 0.03 eV. The density of states at the Fermi level, averaged over about 0.1 eV, is 0.03 per eV per atom."]}, "run_times": {"this_calculation": ["revPBE single point, 3 runs (4 atoms): from 2 s (6×6×6 k-mesh, spin-polarised) to 3 s (8×8×8 k-mesh, spin-polarised, light settings) on 4 vCPUs (AMD EPYC), summing to 7 s.", "revPBE relaxation, 2 runs (4 atoms): 4 s (9×9×9 k-mesh, 5 steps) and 6 s (15×15×15 k-mesh, 4 steps) on 4 vCPUs (AMD EPYC).", "revPBE single point with band energies, 4 runs (4 atoms, 9×9×9 k-mesh): from 3 s (bands at 18 k-points) to 7 s (bands at 132 k-points) on 4 vCPUs (AMD EPYC), summing to 18 s.", "Together these used 2.3 vCPU-minutes."]}}